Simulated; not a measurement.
{"formula": "Sr3CoPtO6", "space_group": "C2/c", "property": "Bader charges", "method": {"name": "r²SCAN+U (U = 2.3 eV on Co), with Bader's analysis of the density", "program": "our DFT code", "known_error": "In our tests on over 100 crystals, our DFT code's and VASP's mean charges of an element differed by 0.01 e in the median, and by about 0.3 e at most, in perchlorates, where our DFT code's match a calculation with all the electrons."}, "notes": ["A Bader charge is not an oxidation state: in a salt it's usually smaller, and in an alloy it also counts how the atoms share the space.", "Our own script averages the atoms' charges, and gives any maximum of the density on a bond between two like atoms of a non-metal or metalloid to those atoms.", "The values leave out spin–orbit coupling.", "The remaining notes are on the crystal's structure and ground state.", "In our tests on oxides, the gap in r²SCAN with a U missed measured ones by 0.5 eV on average, and was about as often too wide as too narrow.", "r²SCAN+U can choose the wrong magnetic order, or give one to a crystal that really has none.", "With a U, an order of the d orbitals can distort a crystal far more than it really does."], "caution": "The crystal's structure or ground state is in some doubt; see the notes after the results.", "values": {"mean_charges_e": {"Sr": 1.6, "Co": 1.29, "Pt": 1.45, "O": -1.26}, "mean_basin_volumes_Å3": {"Sr": 15.9, "Co": 11.1, "Pt": 11.8, "O": 13.1}}, "structure": {"cell": {"a": 9.334, "b": 9.603, "c": 6.679, "beta": 92.2}, "sites": [["Sr", "4e", 0, 0.1129, 0.25], ["Sr", "8f", 0.1836, 0.4312, 0.3859], ["Co", "4e", 0, 0.746, 0.25], ["Pt", "4c", 0.25, 0.25, 0], ["O", "8f", 0.0589, 0.3453, 0.0355], ["O", "8f", 0.1269, 0.0873, 0.9058], ["O", "8f", 0.2234, 0.3158, 0.7131]], "relaxed_in": "r²SCAN+U (U = 2.3 eV on Co)", "starting_structure": "a calculated one from the Materials Cloud three-dimensional crystals database, as copied in the data set Massive Atomic Diversity"}, "ground_state": {"method": "r²SCAN+U", "program": "our DFT code", "energy_above_hull_meV_per_atom": 0, "magnetic_order": "ferromagnetic", "kind_of_order_is_decided_in_this_method": false}, "notes_on_the_results": {"notes": ["The remaining notes are on the crystal's structure and ground state.", "The crystal's relaxation began in space group R-3c with 22 atoms in the primitive cell, and didn't keep that symmetry.", "The magnetic order is undecided, since the lowest states are too close to rank with confidence.", "The gap depends on the order: in r²SCAN+U and on the same k-points, another state, with opposed spins and no net moment, has a gap that is 0.17 eV wider."]}, "run_times": {"this_property": ["Our DFT code, r²SCAN+U single point with Bader charges (22 atoms, 128 k-points, spin-polarised): 36 s on 16 vCPUs (AMD EPYC)."]}}